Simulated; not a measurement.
{"formula": "Mg4PdPt2Ag", "space_group": "R-3m", "property": "surface energy and work function", "of": {"face": "(0 1 -1 2)", "terminations": ["half a plane of PdAg, with 2 Mg at 0.92 Å beneath it as cut", "half a plane of PdAg, with 2 Mg at 0.92 Å beneath it as cut"]}, "method": {"name": "r²SCAN on a slab", "program": "dft", "known_error": "In our r²SCAN tests, work functions were 0.2 eV too low on average and up to 0.7 (37 faces of 16 crystals), and five elements' mean surface energies within 21% of measurement; compounds' are untested."}, "notes": ["The surface stress is rough: in our test on one face of a metal, it went from 0.8 to 1.9 N/m with the mesh and the thickness.", "The cut leaves half of one plane on each side, and a face that ends in a whole plane can have very different values.", "The cut breaks 17.1 Mg–Mg (3.12 to 3.24 Å), 11.4 Mg–Ag (2.77 to 2.80 Å), 11.4 Mg–Pd (2.70 to 2.74 Å), 11.4 Mg–Pt (2.73 to 2.78 Å), 8.6 Pd–Pt (3.19 Å) and 8.6 Pt–Ag (3.17 Å) bonds per nm², for the two new faces together.", "The slab's two sides end in the same planes, but their atoms may lie differently, so its energy and stress are their means, and any pair of numbers has one for each.", "The slab is bare and stoichiometric. A learned potential (PET-OMat) chose its cut and starting positions, from which r²SCAN relaxed it, with its middle held. A reconstruction may have been missed, and no other thickness was tried.", "The values leave out spin–orbit coupling."], "structure": {"cell": {"a": 4.497, "c": 22.033}, "sites": [["Mg", "6c", 0, 0, 0.1227], ["Mg", "6c", 0, 0, 0.3727], ["Pd", "3a", 0, 0, 0], ["Pt", "6c", 0, 0, 0.2492], ["Ag", "3b", 0, 0, 0.5]], "relaxed_in": "r²SCAN", "starting_structure": "a calculated one from the Alexandria database", "slab": {"atoms": 48, "thickness_A": 11.0, "surface_cell": {"a": 7.79, "b": 8.99, "gamma": 90.0}}}, "values": {"mean_surface_energy_J_per_m2": 1.26, "work_function_eV": [3.84, 3.84], "mean_tensile_surface_stress_averaged_over_directions_N_per_m": 1.7, "outer_atoms_move_out_from_slab_middle_A": [{"Ag": -0.26, "Pd": -0.38}, {"Ag": -0.26, "Pd": -0.38}]}, "ground_state": {"method": "r²SCAN", "program": "dft", "energy_above_hull_meV_per_atom": 7, "magnetic_order": "none"}, "notes_on_the_results": {"notes": ["Another cut of this face gives 1.3 J/m², as the mean of its two sides."]}, "run_times": {"this_property": ["The learned potential PET-OMat, first guess at the structure, which DFT may not use (8 atoms): 10 s on 4 vCPUs (AMD EPYC).", "The learned potential PET-OMat, screening and relaxations of candidate slabs, 3 runs (at most 112 atoms): from 51 s (1 face) to 2.1 min (15 faces) on 16 vCPUs, summing to 3.9 min.", "r²SCAN relaxation in a fixed cell, 6 runs (cell with vacuum): from 16 s (16 atoms, 81 k-points, 3 steps) to 3.2 min (48 atoms, 25 k-points, 4 steps) on 16 vCPUs, summing to 8.0 min.", "r²SCAN single point, 10 runs: from 32 s (32 atoms, 91 k-points, cell with vacuum) to 4.5 min (48 atoms, 49 k-points, cell with vacuum) on 16 vCPUs, summing to 15 min.", "r²SCAN single point, 2 runs (8 atoms): 69 s (1,521 k-points) and 2.2 min (1,547 k-points) on 4 vCPUs (Intel Xeon).", "Together these used 7.5 vCPU-hours.", "These runs were for 6 cuts of its faces together."]}}